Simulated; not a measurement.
{"formula": "Hf2MoFe5B2", "space_group": "P4/mbm", "property": "electric field gradients and quadrupole couplings", "method": {"name": "r²SCAN", "program": "dft", "known_error": "In our tests on 74 crystals, none a known magnet or with a U, 83 quadrupole couplings lay typically 10% from the measured ones, but small ones can be far off, and in four salts with nearly degenerate d orbitals Fe's Mössbauer splittings were mostly 1.6 to 3 times too large."}, "notes": ["The gradients are for atoms at rest. Vzz is the tensor's principal value of largest size. A coupling is the size of eQVzz/h, for the isotope's tabulated quadrupole moment Q (Stone, IAEA, INDC(NDS)-0833, 2021). A site's number counts its element's sites in the structure's order.", "Spin–orbit coupling is left out, which can move the gradients at and beside Hf. In our tests it moved some heavy elements' by next to nothing, and Bi's in Bi₂Se₃ by over half.", "The remaining notes are on the crystal's structure and ground state.", "r²SCAN puts the magnetic metals Cr, Fe and Co too low in energy beside many of their compounds, so one that has been made can seem unstable, most of all where that element is among its competing phases."], "caution": "Some of these results are doubtful; see the notes after them.", "structure": {"cell": {"a": 8.804, "c": 2.986}, "sites": [["Hf", "4g", 0.1749, 0.6749, 0], ["Mo", "2a", 0, 0, 0], ["Fe", "2c", 0, 0.5, 0.5], ["Fe", "8j", 0.068, 0.219, 0.5], ["B", "4g", 0.3813, 0.8813, 0]], "relaxed_in": "r²SCAN", "starting_structure": "a calculated one from the Alexandria database"}, "values": {"sites": {"Hf": {"Vzz_1e21_V_per_m2": -10.1, "asymmetry": 0.92, "isotope": "177Hf", "quadrupole_coupling_size_MHz": 820, "highest_NQR_line_MHz": 160}, "Mo": {"Vzz_1e21_V_per_m2": -1.09, "asymmetry": 0.33, "isotope": "95Mo", "quadrupole_coupling_size_MHz": 0.582, "highest_NQR_line_MHz": 0.171}, "Fe1": {"Vzz_1e21_V_per_m2": 4.53, "asymmetry": 0.24}, "Fe2": {"Vzz_1e21_V_per_m2": -2.79, "asymmetry": 0.92}, "B": {"Vzz_1e21_V_per_m2": -0.1, "asymmetry": 0.81, "Vzz_axis": "along c", "isotope": "11B", "quadrupole_coupling_size_MHz": 0.1, "highest_NQR_line_MHz": 0.055}}}, "ground_state": {"method": "r²SCAN", "program": "dft", "energy_above_hull_meV_per_atom": 186, "magnetic_order": "antiferromagnetic", "kind_of_order_is_decided_in_this_method": false}, "notes_on_the_results": {"notes": ["By Löwdin's projections, B's p orbital along the axis of Vzz holds 0.92 electrons, and the two across it 0.96 each on average. These counts move charge from anions to cations, so they compare only between sites with like neighbours, and to about 0.03 electron. In our tests an imbalance of under 0.2 electron followed the gradient poorly.", "At Hf, Mo, Fe1 and Fe2, a coarser mesh of k-points may change the gradient by up to a quarter, or by 0.04 × 10²¹ V/m² where it is small.", "The gradients are those of the magnetic state, whose order, uneven filling of the orbitals or slight distortion can give a site a gradient or an asymmetry that the structure's symmetry forbids. Where it makes a site's atoms differ, the largest is given. Vzz runs from −10.1 to −9.7 at Hf and from −2.79 to −2.19 at Fe2. An NQR line leaves out the hyperfine field of that order, which would split it.", "Where the asymmetry is near 1, Vzz's sign and axis say little.", "The remaining notes are on the crystal's structure and ground state.", "The magnetic order is undecided, since the lowest states are too close to rank with confidence. DFT often gives a metal weak moments that the real one lacks, so this one's may not be real."]}, "run_times": {"this_property": ["r²SCAN single point with electric field gradients, 2 runs (20 atoms, spin-polarised): 6.0 min (352 k-points) and 13 min (750 k-points) on 16 vCPUs (AMD EPYC).", "r²SCAN single point (20 atoms, 352 k-points, spin-polarised): 24 min on 16 vCPUs (Intel Xeon).", "Together these used 11 vCPU-hours."]}}